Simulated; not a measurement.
{"formula": "AgMnSnS4", "space_group": "Imma", "property": "orbital make-up of the electronic states", "method": {"name": "r²SCAN, with Löwdin's projections of the states", "program": "our DFT code", "known_error": "In our tests on 61 crystals, our DFT code and VASP agreed within 0.05 eV on a centre and 1 point on a share nine times in ten, but another choice of orbitals often changes a share by 10 to 60% of itself, and typically moves a centre by 0.1 eV, or by 0.3 for an early metal's d and 0.7 for a metal's p."}, "notes": ["Our DFT code projects the states on free atoms' orbitals, made orthogonal by Löwdin's method, and our own script averages over energy, so counts and shares are approximate.", "A shell's centre is the mean energy of the middle 80% of its filled states, over all its element's atoms, and its marks are the means around their 10% and 90% points. Its count includes its share of the bonds, so a formally empty shell has one too.", "Energies are from the valence-band top, and states are counted down to −12 eV, or −17 for Sn 5s, Sn 5p and S 3p. A shell may have gaps between its marks, so its centre is a mean and needn't be a level. Weight in a distant band can pull a mark far out, and the centre too.", "The shares of the highest filled and the lowest empty state are means over any states that are degenerate with them. Those within 0.3 eV can differ, since a flatter band nearby can outweigh that state.", "The rest of the states lies in shells that aren't named, such as most elements' outer s, or in no orbital, as between the atoms. Most metals' empty p shells aren't projected on, so their neighbours' counts and shares take in part of that weight.", "These states are calculated without spin–orbit coupling, which would split Sn 5p.", "The remaining notes are on the crystal's structure and ground state.", "r²SCAN can choose the wrong magnetic order, or give one to a crystal that really has none."], "caution": "The crystal's structure or ground state is in some doubt; see the notes after the results.", "structure": {"cell": {"a": 7.153, "b": 7.399, "c": 11.099}, "sites": [["Ag", "4e", 0, 0.25, 0.6473], ["Mn", "4c", 0.25, 0.25, 0.25], ["Sn", "4a", 0, 0, 0], ["S", "8h", 0, 0.0335, 0.2354], ["S", "8i", 0.244, 0.25, 0.0084]], "relaxed_in": "r²SCAN", "starting_structure": "a calculated one from the Alexandria database"}, "values": {"filled_shells": {"Ag 4d": {"electrons_per_atom": 9.8, "centre_eV": -3.43, "lower_mark_eV": -4.8, "upper_mark_eV": -1.5}, "Mn 3d": {"electrons_per_atom": 5.2, "centre_eV": -3.33, "lower_mark_eV": -4.8, "upper_mark_eV": -1.5}, "Sn 5s": {"electrons_per_atom": 1.2, "centre_eV": -8.49, "lower_mark_eV": -14.3, "upper_mark_eV": -5.3}, "Sn 5p": {"electrons_per_atom": 2.0, "centre_eV": null, "lower_mark_eV": null, "upper_mark_eV": -2.5}, "S 3p": {"electrons_per_atom": 4.7, "centre_eV": -3.15, "lower_mark_eV": -5.7, "upper_mark_eV": -0.9}}, "shares_within_0.3_eV_of_the_valence_band_top_percent": {"S 3p": 63, "Mn 3d": 23, "Ag 4d": 8, "Sn 5p": 1, "the rest": 4}, "shares_within_0.3_eV_of_the_conduction_band_bottom_percent": {"S 3p": 57, "Mn 3d": 32, "Ag 4d": 4, "Sn 5p": 1, "the rest": 6}, "shares_of_the_highest_filled_state_percent": {"S 3p": 68, "Mn 3d": 18, "Ag 4d": 10, "Sn 5p": 1, "the rest": 3}, "shares_of_the_lowest_empty_state_percent": {"S 3p": 52, "Mn 3d": 33, "Ag 4d": 4, "Sn 5p": 1, "the rest": 9}}, "ground_state": {"method": "r²SCAN", "program": "our DFT code", "energy_above_hull_meV_per_atom": 0, "magnetic_order": "antiferromagnetic"}, "notes_on_the_results": {"notes": ["Part of Sn 5p lies far down, among the s bands, which pull its lower mark down to −13.4 eV, and can pull its centre too, which comes out at −6.67 eV, so neither is given as a value.", "The remaining notes are on the crystal's structure and ground state.", "Calculated moments can open a gap as narrow as this crystal's in one that is really a metal, as r²SCAN's do in TaSe₂, though a real gap may also be wider."]}, "run_times": {"this_property": ["Our DFT code, r²SCAN single point with density of states (14 atoms, 6×6×6 k-mesh, 10×10×10 k-mesh for the density of states, spin-polarised): 88 s on 16 vCPUs (AMD EPYC)."]}}